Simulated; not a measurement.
{"formula": "Ca2MnAlO5", "space_group": "Ima2", "property": "magnetic ground state among collinear orders", "method": {"name": "r²SCAN", "program": "dft", "known_error": "On oxides and halides that come out as metals without a U in our tests, it told rightly whether a magnet has a net moment or is an antiferromagnet in 25 of 44, and gave moments to 32 of 38 that have no magnetic order. Its competing phases and elements may have used any of our builds. Put on one zero, their energies agreed within 0.13 meV per atom in nine of ten, but about one magnetic run in fifty ended in another state."}, "notes": ["The moments are spins alone, and a site's is that within a sphere whose radius is about 0.4 of its atom's shortest bond.", "A label such as O2 counts that element's sites, in the structure's order.", "The polarisation is averaged over about 0.1 eV.", "Without a U, r²SCAN can turn an insulating oxide or halide with moments into a metal.", "r²SCAN can give a metal moments that are too large, or that the real one lacks, and can choose the wrong order."], "caution": "Some of these results are doubtful; see the notes after them.", "values": {"magnetic_order": "ferromagnetic", "kind_of_order_is_decided_in_this_method": false, "net_moment_μB_per_formula_unit": 4.0, "magnetisation_T": 0.43, "site_moments_μB": {"Mn": 3.28, "O2": 0.04, "O3": 0.03}, "spin_polarisation_at_fermi_level_percent": 100, "whole_band_gap_of_the_insulating_spin_eV": 3.12, "list_of_orders": [{"order": "parallel spins", "energy_meV_per_magnetic_atom": 0}, {"order": "spins opposed in none of the Mn–Mn pairs at 3.83 Å and all at 7.33 Å", "energy_meV_per_magnetic_atom": 10.4}, {"order": "spins opposed in 1/4 of the Mn–Mn pairs at 3.83 Å and none at 7.33 Å", "energy_meV_per_magnetic_atom": 20}, {"order": "spins opposed in half of the Mn–Mn pairs at 3.83 Å and none at 7.33 Å", "energy_meV_per_magnetic_atom": 44}, {"order": "spins opposed in all of the Mn–Mn pairs at 3.83 Å and all at 7.33 Å", "energy_meV_per_magnetic_atom": 59}]}, "structure": {"cell": {"a": 14.661, "b": 5.543, "c": 5.276}, "sites": [["Ca", "8c", 0.1104, 0.0294, 0], ["Mn", "4a", 0, 0, 0.4904], ["Al", "4b", 0.25, 0.5738, 0.0318], ["O", "4b", 0.25, 0.6437, 0.3655], ["O", "8c", 0.0131, 0.7465, 0.2419], ["O", "8c", 0.1474, 0.0698, 0.4619]], "relaxed_in": "r²SCAN", "starting_structure": "a measured one from the Crystallography Open Database"}, "ground_state": {"method": "r²SCAN", "program": "dft", "energy_above_hull_meV_per_atom": 0}, "notes_on_the_results": {"notes": ["By their coarse meshes of k-points, the list's energies can be several meV off.", "The magnetic order is undecided, since the lowest states are too close to rank with confidence. One of them has opposed spins and no net moment, and the values are for another. The pairs that O bridges at over 140° are Mn–O–Mn at 3.83 Å (168°).", "This is the lowest state found from nine collinear starts. The list's distances and energies, per Mn, are from rougher runs with fewer k-points, on the structure relaxed from parallel spins. With the two compared states relaxed and with the full k-points, the best other state (spins opposed in all of the pairs at 3.83 Å and all at 7.33 Å) lies 2.3 meV per Mn higher. The gap depends on the order: in r²SCAN and on the same k-points, another state, with opposed spins and no net moment, has a gap of 0.89 eV. The list leaves out further states, from +44 up.", "The best other state, which lay at +59 meV per Mn in the rougher runs, has relaxed into a structure that differs from the ground state's by a strain of up to 2.7% and shifts of up to 0.04 Å. A start with parallel spins that is relaxed from there reaches no clearly lower form.", "It is a half-metal, with its gap in the minority spin."]}}